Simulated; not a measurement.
{"formula": "NaAsI4", "space_group": "C2/c", "property": "electric field gradients and quadrupole couplings", "method": {"name": "r²SCAN+rVV10", "program": "dft", "known_error": "In our tests on 74 crystals, 83 quadrupole couplings of various elements lay typically 10% from the measured ones, and within 25% four times in five, though small ones can be far off."}, "notes": ["The gradients are for atoms at rest. Vzz is the tensor's principal value of largest size. A coupling is the size of eQVzz/h, for the isotope's tabulated quadrupole moment Q (Stone, IAEA, INDC(NDS)-0833, 2021). A site's number counts its element's sites in the structure's order.", "Spin–orbit coupling is left out, which can move the gradients at and beside I. In our tests it moved some heavy elements' by next to nothing, and Bi's in Bi₂Se₃ by over half.", "The remaining notes are on the crystal's structure and ground state.", "The gap of a halide in r²SCAN+rVV10 is typically 25 to 35% too narrow, by our tests.", "With spin–orbit coupling a gap in r²SCAN+rVV10 is usually too narrow, so it needn't be nearer the real one than the gap without."], "values": {"sites": {"Na": {"Vzz_1e21_V_per_m2": 0.66, "asymmetry": 0.4, "isotope": "23Na", "quadrupole_coupling_size_MHz": 1.66, "highest_NQR_line_MHz": 0.851}, "As": {"Vzz_1e21_V_per_m2": 6.46, "asymmetry": 0.59, "isotope": "75As", "quadrupole_coupling_size_MHz": 48.6, "highest_NQR_line_MHz": 25.7}, "I1": {"Vzz_1e21_V_per_m2": 76.7, "asymmetry": 0.11, "Vzz_axis": "towards a neighbouring As", "isotope": "127I", "quadrupole_coupling_size_MHz": 1277, "highest_NQR_line_MHz": 382}, "I2": {"Vzz_1e21_V_per_m2": 38.6, "asymmetry": 0.5, "Vzz_axis": "towards a neighbouring As", "isotope": "127I", "quadrupole_coupling_size_MHz": 643, "highest_NQR_line_MHz": 185}}}, "structure": {"cell": {"a": 8.661, "b": 16.782, "c": 7.311, "beta": 123.56}, "sites": [["Na", "4e", 0, 0.0738, 0.25], ["As", "4e", 0, 0.5833, 0.25], ["I", "8f", 0.213, 0.3083, 0.7277], ["I", "8f", 0.2359, 0.4388, 0.2215]], "relaxed_in": "r²SCAN+rVV10", "starting_structure": "a calculated one from the Alexandria database"}, "ground_state": {"method": "r²SCAN+rVV10", "program": "dft", "energy_above_hull_meV_per_atom": 41, "magnetic_order": "none"}, "notes_on_the_results": {"notes": ["By Löwdin's projections, I1's p orbital along the axis of Vzz holds 1.35 electrons, and the two across it 1.92 each on average; I2's p orbital along the axis of Vzz holds 1.59 electrons, and the two across it 1.87 each on average. These counts move charge from anions to cations, so they compare only between sites with like neighbours, and to about 0.03 electron. In our tests such counts followed large changes of a gradient, but not always those of about 10%."]}, "run_times": {"this_property": ["r²SCAN+rVV10 single point with electric field gradients (12 atoms, 90 k-points): 17 s on 16 vCPUs (Intel Xeon).", "r²SCAN+rVV10 single point (12 atoms, 90 k-points): 30 s on 16 vCPUs (Intel Xeon).", "Together these used 13 vCPU-minutes."]}}